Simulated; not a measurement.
{"formula": "Ba2Pd4GeBi3", "space_group": "P-4m2", "property": "relaxed structure and formation energy", "method": {"name": "r²SCAN+rVV10", "program": "dft"}, "notes": ["A learned potential took the relaxation's first steps, and DFT finished it. No distortion of lower symmetry was looked for, except any that an order of spins or orbitals brings, so the crystal may be unstable against one.", "The values with spin–orbit coupling rest on a further run, with no atom moved. All the others leave it out. In our tests on four compounds of Pb, formation energies lay 0.12 eV per atom below measured enthalpies on average without the coupling, and 0.03 below with it.", "The hull is built from a list of measured and predicted phases of these elements, in the same method. Most of those were relaxed by a learned potential and then loosely by DFT, which in a few left the potential's cell as it was.", "In our tests the cohesive energies of 22 transition metals missed by 0.4 eV per atom on average, and a compound carries its elements' errors in proportion.", "Without spin–orbit coupling, which lowers free atoms of Tl, Pb, Bi and Po, the cohesive energy is too high.", "The states at the Fermi level are averaged over about 0.1 eV.", "A label such as Pd1 counts that element's sites, in the structure's order.", "Our list of phases has no other structure of this formula, so none was compared."], "values": {"formation_energy_eV_per_atom": -0.667, "energy_above_hull_meV_per_atom": 69, "cohesive_energy_eV_per_atom": 4.06, "band_gap_eV": 0.0, "states_at_fermi_level_per_eV_per_atom": 0.54, "unenhanced_sommerfeld_coefficient_mJ_per_K2_per_mol_of_atoms": 1.28, "density_g_per_cm3": 9.39, "volume_Å3_per_atom": 24.77, "magnetic_order": "none", "formation_energy_with_spin_orbit_eV_per_atom": -0.639, "band_gap_with_spin_orbit_eV": 0.0, "states_at_fermi_level_with_spin_orbit_per_eV_per_atom": 0.54, "dimensions_of_bonding": 3, "is_polar": false, "nearest_neighbours_Å": {"Pd–Bi": 2.69, "Pd–Ge": 2.69, "Ba–Ge": 3.6}, "neighbours": {"Ba": "2 Ge at 3.60 Å, 6 Bi (2 at 3.60 and 4 at 3.64 Å) and 9 Pd (4 at 3.62, 4 at 3.68 and 1 at 3.92 Å) [1 more Bi at 4.10 Å]", "Pd1 and Pd2": "4 Bi at 2.76 Å, 4 Pd at 3.39 Å and 4 Ba at 3.62 Å", "Pd3": "2 Ge at 2.69 Å, 3 Bi (2 at 2.69 and 1 at 2.78 Å) and 5 Ba (4 at 3.68 and 1 at 3.92 Å)", "Ge": "4 Pd at 2.69 Å, 4 Bi at 3.39 Å and 4 Ba at 3.60 Å", "Bi1": "4 Pd at 2.69 Å, 4 Ge at 3.39 Å and 4 Ba at 3.60 Å", "Bi2": "5 Pd (4 at 2.76 and 1 at 2.78 Å) and 4 Ba at 3.64 Å [1 more Ba at 4.10 Å]"}, "lowest_mixture_of_other_formulas": [{"formula": "BaPd2Bi2", "space_group": "P2_1/m", "share_of_atoms": 0.458, "formation_energy_eV_per_atom": -0.706, "structure_is_from": "the Materials Project"}, {"formula": "Pd2Ge", "space_group": "P-62m", "share_of_atoms": 0.3, "formation_energy_eV_per_atom": -0.538, "structure_is_from": "the Materials Project"}, {"formula": "Ba11Bi10", "space_group": "Immm", "share_of_atoms": 0.175, "formation_energy_eV_per_atom": -1.142, "structure_is_by_analogy": true}, {"formula": "BaPdBi2", "space_group": "Cmcm", "share_of_atoms": 0.067, "formation_energy_eV_per_atom": -0.762, "structure_is_by_analogy": true}], "energy_above_that_mixture_meV_per_atom": 69}, "structure": {"cell": {"a": 4.789, "c": 10.801}, "sites": [["Ba", "2g", 0, 0.5, 0.2516], ["Pd", "1a", 0, 0, 0], ["Pd", "1b", 0.5, 0.5, 0], ["Pd", "2g", 0, 0.5, 0.6145], ["Ge", "1c", 0.5, 0.5, 0.5], ["Bi", "1d", 0, 0, 0.5], ["Bi", "2g", 0, 0.5, 0.8723]], "relaxed_in": "r²SCAN+rVV10", "before_relaxation": {"source": "a calculated one from the Alexandria database", "space_group": "P-4m2", "cell": {"a": 4.848, "c": 10.975}, "sites": [["Ba", "2g", 0, 0.5, 0.2494], ["Pd", "1a", 0, 0, 0], ["Pd", "1b", 0.5, 0.5, 0], ["Pd", "2g", 0, 0.5, 0.6156], ["Ge", "1c", 0.5, 0.5, 0.5], ["Bi", "1d", 0, 0, 0.5], ["Bi", "2g", 0, 0.5, 0.8725]]}}, "notes_on_the_results": {"notes": ["The formation energy is relative to bcc Ba, fcc Pd (ferromagnetic in r²SCAN+rVV10, unlike the real metal; the moments lower that metal by about 10 meV per Pd atom), diamond Ge and rhombohedral Bi.", "No lower state came from starting with parallel or opposed spins."], "on_the_method": {"known_error": "On compounds with a large volume per atom in our tests, it missed measured formation enthalpies by 0.06 eV per atom and volumes by 1.7% on average. Its competing phases and elements may have used any of our builds. Put on one zero, their energies agreed within 0.13 meV per atom in nine of ten, but about one magnetic run in fifty ended in another state."}}, "run_times": {"relaxation_and_ground_state": ["The learned potential PET-MAD, first guess at the structure, which DFT may not use (10 atoms): 9 s on 4 vCPUs (AMD EPYC).", "r²SCAN+rVV10 single point, 7 runs (10 atoms): from 8 s (128 k-points, light settings) to 17 s (384 k-points) on 4 vCPUs (AMD EPYC), summing to 95 s.", "r²SCAN+rVV10 single point, 2 runs (20 atoms, 64 k-points, spin-polarised, light settings): 23 s each on 16 vCPUs (AMD EPYC).", "r²SCAN+rVV10 relaxation (10 atoms, 144 k-points, 4 steps): 11 s on 16 vCPUs (AMD EPYC).", "r²SCAN+rVV10 single point with band energies (10 atoms, 192 k-points, bands at 101 k-points): 17 s on 16 vCPUs (AMD EPYC).", "r²SCAN+rVV10 single point with density of states (10 atoms, 72 k-points, 576-point k-mesh for the density of states): 10 s on 16 vCPUs (AMD EPYC).", "r²SCAN+rVV10+SOC single point with density of states (10 atoms, 72 k-points, 576-point k-mesh for the density of states): 34 s on 16 vCPUs (AMD EPYC).", "Together these used 38 vCPU-minutes."]}}